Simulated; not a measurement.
{"material": "amorphous Sb₄₈Ge₁₇Te₃₅", "nominal_atomic_percent": {"Ge": 17.0, "Sb": 48.0, "Te": 35.0}, "how_its_cells_were_made": "A learned potential (a NEP) cooled 6 melts of about 100 atoms (starting temperature 1200 K) at 0.7 to 2.1 K/ps, under 0.3 GPa, and another, PET-MAD, annealed them. VASP, in r²SCAN+rVV10 without spin, then relaxed each glass's atoms and volume at 0 K. The melts were cooled under a load, which was chosen to bring six trial glasses near their measured densities. So fast a quench leaves more disorder than a real glass has, and the composition may really crystallise or unmix.", "cell": "Number 4 of 6. One cell's values scatter about the glass's.", "atoms_in_the_cell": {"Ge": 17, "Sb": 48, "Te": 35}, "structure": {"method": "A learned potential's quench, last relaxed in r²SCAN+rVV10 by our DFT code.", "cubic_cell_side_angstrom": 14.816, "positions_angstrom": {"Ge": [[1.1, 6.25, 8.58], [8.81, 14.08, 5.14], [0.41, 13.93, 4.03], [0.77, 7.94, 0.35], [9.35, 9.64, 5.26], [2.96, 9.59, 0.89], [12.9, 3.76, 4.06], [12.25, 12.05, 12.24], [6.88, 8.84, 14.19], [5.01, 4.73, 13.73], [0.93, 3.82, 7.79], [4.38, 6.07, 7.16], [4.96, 7.16, 14.23], [10.91, 8.25, 11.95], [10.97, 1.46, 12.12], [5.89, 11.8, 6.15], [2.33, 12.95, 10.71]], "Sb": [[4.22, 8.28, 5.65], [12.25, 14.46, 0.5], [12.74, 14.39, 11.06], [11.04, 9.37, 0.84], [2.43, 12.54, 0.01], [2.1, 4.78, 2.2], [0.5, 6.54, 4.77], [13.04, 1.16, 7.07], [1.8, 4.54, 12.39], [0.86, 8.41, 6.92], [5.08, 1.27, 1.08], [3.08, 3.15, 14.77], [14.65, 11.07, 13.02], [1.26, 11.95, 5.62], [10.06, 11.21, 13.58], [10.33, 13.96, 9.46], [7.84, 0.45, 7.54], [12.9, 8.89, 7.46], [11.17, 5.68, 3.22], [8.86, 1.35, 2.09], [2.54, 14.21, 2.38], [10.65, 2.07, 9.47], [12.82, 4.59, 10.13], [9.43, 13.43, 0.45], [1.15, 10.1, 3.41], [10.64, 5.82, 6.13], [0.81, 1.15, 5.71], [13.59, 11.6, 8.47], [7.34, 9.89, 3.47], [0.34, 2.62, 3.15], [7.2, 11.75, 10.16], [12.05, 10.03, 4.96], [6.57, 7.17, 4.41], [8.18, 3.88, 3.27], [8.25, 9.21, 11.87], [11.46, 1.65, 4.71], [5.46, 2.07, 7.45], [5.31, 3.33, 3.15], [12.72, 13.33, 3.21], [3.57, 11.74, 3.87], [13.63, 4.86, 6.36], [8.95, 5.08, 11.8], [2.6, 1.84, 9.55], [4.49, 4.02, 11.14], [4.54, 1.17, 4.84], [7.49, 1.65, 14.35], [9.28, 3.18, 5.88], [5.15, 13.06, 13.74]], "Te": [[2.82, 8.26, 13.16], [6.44, 14.14, 3.73], [4.54, 1.05, 11.51], [5.13, 9.8, 7.8], [0.33, 1.15, 0.72], [3.48, 6.75, 9.54], [11.37, 2.27, 1.06], [0.38, 2.38, 11.28], [8.42, 8.1, 1.48], [5.64, 10.83, 0.71], [4.74, 11.29, 11.56], [14.19, 11.46, 1.6], [13.51, 8.54, 13.6], [6.85, 6.88, 10.96], [4.33, 7.4, 1.99], [5.67, 13.56, 8.25], [14.59, 6.74, 10.79], [6.58, 4.71, 7.66], [0.92, 10.55, 10.45], [11.44, 10.74, 10.09], [2.79, 4.38, 5.91], [8.04, 2.83, 10.21], [1.69, 14.26, 8.32], [11.93, 13.37, 6.67], [8.65, 11.76, 6.72], [8.31, 13.82, 11.67], [7.45, 4.46, 14.59], [13.09, 7.84, 3.32], [12.22, 3.79, 12.75], [1.1, 14.19, 12.99], [8.31, 7.62, 6.7], [9.81, 11.76, 2.67], [10.6, 6.47, 9.8], [10.46, 6.74, 14.2], [14.74, 5.44, 0.51]]}}, "density": {"method": "The volume that VASP's r²SCAN+rVV10 gave after the learned potential's quench.", "known_error": "It was about 4% under the measured density in 32 chalcogenide glasses and films.", "g_per_cm3": 5.89}, "thermal_conductivity": {"method": "Calculated by the harmonic theory of Allen and Feldman, in r²SCAN+rVV10 without spin, by our plane-wave PAW DFT code. That relaxed the cell's atoms again at its volume, to 0.003 eV/Å, and found its force constants by perturbation theory, at 300 eV and Γ. They were interpolated to 4×4×4 wavevectors. The long-ranged forces of the Born charges are left out in this cell, where the filled and empty levels at that k-point, which may be a defect's, lie within 0.5 eV, and the levels there are smeared by 0.05 eV. A mode's diffusivity sums its couplings to the others by the heat flux, and we gave that sum's delta function a Gaussian's standard deviation of 0.29 meV, which is four spacings of the lower half of the modes. The modes have Bose–Einstein statistics, and the structure is frozen at every temperature. Anharmonicity, the long free paths of sound waves, any electrons' heat and a film's interfaces are left out.", "known_error": "It usually reads low, and it failed its check on changes. For about 35 chalcogenide glasses and films at room temperature, it gave a median of about 0.75 of the measured value, and 0.6 to 1.15 for eight in ten. Most bulk selenides read about 0.7, as did Ge₂Sb₂Te₅, the best-measured film, while one laboratory's films and two Te-rich glasses mostly read high. It followed the changes among bulk Ge–Ga–Se glasses, but among like tellurides it did worse than assuming none. Other temperatures are unchecked, and many such glasses soften or crystallise below 600 K.", "at_300_k_w_per_m_k": 0.146, "along_x_y_and_z_at_300_k_w_per_m_k": [0.15, 0.154, 0.134], "by_temperature_w_per_m_k": {"100 K": 0.138, "150 K": 0.143, "200 K": 0.145, "250 K": 0.146, "300 K": 0.146, "400 K": 0.147, "500 K": 0.147, "600 K": 0.147}, "notes_on_the_results": {"cautions": ["Its response to a field was very uneven, or off by over 10% by the program's estimate, so it was run again without the field."]}}, "notes_on_the_results": {"remarks": ["1 of the 6 melts showed Bragg peaks at first, and ended amorphous only when cooled again, faster."]}, "run_times": ["r²SCAN+rVV10 relaxation, perturbation theory with a field and Allen–Feldman sums in our DFT code (100 atoms): 2,194 s on 16 vCPUs (AMD EPYC).", "r²SCAN+rVV10 relaxation, perturbation theory and Allen–Feldman sums in our DFT code (100 atoms): 3,180 s on 16 vCPUs (AMD EPYC)."]}